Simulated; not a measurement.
{"formula": "SrSnWO6", "space_group": "P-31c", "property": "band gap under pressure", "method": {"name": "r²SCAN, from cells of slightly less and more volume with the shape and atoms relaxed, at 0 K", "program": "dft", "known_error": "In our tests of r²SCAN on nine mostly stiff crystals without moments, the gap's dE/d ln V was on average 1.0 eV from the measured one and its dE/dP 7 meV per GPa, though a soft crystal's error per GPa can be many times that."}, "notes": ["The slopes leave out spin–orbit coupling, which can change them.", "The remaining notes are on the crystal's structure and ground state.", "In a wide-gap oxide of Ti, V, Nb, Ta, Mo or W, the gap in r²SCAN is typically 0 to 15% below the measured edge of absorption, by our tests."], "caution": "Some of these results are doubtful; see the notes after them.", "structure": {"cell": {"a": 5.341, "c": 10.559}, "sites": [["Sr", "2b", 0, 0, 0], ["Sn", "2c", "1/3", "2/3", 0.25], ["W", "2d", "2/3", "1/3", 0.25], ["O", "12i", 0.0185, 0.3915, 0.6463]], "relaxed_in": "r²SCAN", "starting_structure": "a calculated one from the Alexandria database"}, "values": {"gap_slope_with_pressure_meV_per_GPa": 10.9, "gap_slope_with_log_volume_eV": -0.92, "least_direct_gap_slope_with_log_volume_eV": -1.22, "hydrostatic_bulk_modulus_GPa": 84.1}, "ground_state": {"method": "r²SCAN", "program": "dft", "energy_above_hull_meV_per_atom": 128, "band_gap_eV": 3.09, "band_gap_with_spin_orbit_eV": 3.06, "magnetic_order": "none"}, "notes_on_the_results": {"notes": ["With 2% less and more volume (steps of 0.02 in ln V), and the shape and atoms relaxed, the pressure changes by +1.76 and −1.60 GPa, which is a bulk modulus of 84.1 GPa. Each 1% of volume changes a by 0.13% and c by 0.74%.", "The r²SCAN gap changes by +18 meV when squeezed and by −19 meV when stretched, so dE/d ln V is −0.92 eV and dE/dP is 10.9 meV per GPa.", "The least direct gap changes by +24 meV when squeezed and by −24 meV when stretched, so its dE/d ln V is −1.22 eV and its dE/dP is 14.5 meV per GPa.", "A slope of under 1 eV in the volume is within the method's error, so even its sign is unsure."]}, "run_times": {"this_property": ["r²SCAN relaxation in a fixed cell, 5 runs (18 atoms, 196 k-points): from 8 s (1 step) to 14 s (4 steps) on 16 vCPUs, summing to 55 s.", "r²SCAN single point with band energies, 3 runs (18 atoms, 48 k-points, bands at 32 k-points): 15 to 16 s each on 4 vCPUs (AMD EPYC), summing to 47 s.", "Together these used 18 vCPU-minutes."]}}